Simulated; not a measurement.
{"formula": "BaSrZnTe3", "space_group": "Pnma", "property": "refractive index and optical absorption", "method": {"name": "r²SCAN+rVV10 by independent particles, moved to HSE06's gap, without excitons, local fields, phonons or spin–orbit coupling", "program": "dft", "known_error": "In our tests on 54 crystals with direct gaps over 1.2 eV, it missed the refractive index measured below the gap by 3% on average, while Abbe numbers were about a quarter too high, and absorption near the edge was often only half the measured."}, "notes": ["If p, d or f levels of Te form a band edge, spin–orbit coupling mixes them, which can brighten a weak or forbidden transition, though not one that parity forbids.", "The onsets share the error of HSE06's gap. In our tests on 150 semiconductors to which it gave 1 to 4 eV, HSE06 missed the measured gap by 0.3 eV on average, and was up to about 1 eV too narrow in ionic ones.", "The remaining notes are on the crystal's structure and ground state.", "The gap in r²SCAN+rVV10 is typically 20 to 30% too narrow, by our tests.", "With spin–orbit coupling a gap in r²SCAN+rVV10 is usually too narrow, so it needn't be nearer the real one than the gap without."], "caution": "Some of these results are doubtful; see the notes after them.", "structure": {"cell": {"a": 9.917, "b": 4.608, "c": 17.998}, "sites": [["Ba", "4c", 0.0797, 0.25, 0.206], ["Sr", "4c", 0.2763, 0.25, 0.9581], ["Zn", "4c", 0.1418, 0.25, 0.6347], ["Te", "4c", 0.1866, 0.25, 0.78], ["Te", "4c", 0.3683, 0.25, 0.559], ["Te", "4c", 0.4969, 0.25, 0.1017]], "relaxed_in": "r²SCAN+rVV10", "starting_structure": "a calculated one from the Open Quantum Materials Database"}, "values": {"refractive_index_at_long_wavelengths": 2.58, "electronic_permittivity": 6.63, "refractive_index_at_589_nm": 2.87, "refractive_index_at_589_nm_by_polarisation": {"along a": 2.87, "along b": 2.88, "along c": 2.85}, "birefringence_at_long_wavelengths": 0.018, "birefringence_at_589_nm": 0.028, "abbe_number": null, "onset_of_direct_absorption_at_1_per_μm_eV": 2.24, "onset_above_band_gap_eV": 0.18, "onset_of_direct_absorption_at_10_per_μm_eV": 3.23, "direct_absorption_at_589_nm_per_μm": 0.012, "efficiency_of_an_ideal_solar_cell_0.5_μm_thick_by_direct_absorption_percent": 15.8}, "ground_state": {"method": "r²SCAN+rVV10", "program": "dft", "energy_above_hull_meV_per_atom": 39, "magnetic_order": "none"}, "notes_on_the_results": {"notes": ["Every transition is moved up by 0.37 eV, which makes the least direct gap 2.05 eV, as in HSE06. That is also its band gap.", "The transition across r²SCAN+rVV10's least direct gap, at Γ, is forbidden or nearly so: its Kane energy 2|p|²/m is under 0.01 eV. The first transition at that point whose mean Kane energy is 1 eV or more lies 0.18 eV higher.", "The polarisations' onsets lie close together: their spread, from where one reaches 1 per μm to where all do, is 0.04 eV.", "Up to 9 eV, the mean ε₂, smoothed by 0.1 eV, has a peak of 12 at 5.4 eV.", "Light of 589 nm lies above the direct gap, so the index there is the real part of a complex one, which we haven't tested and which can change fast with the wavelength. The mean index rises by 0.2508 from 656 to 486 nm, for an Abbe number of 7.5, which doesn't count, since the crystal absorbs at or near those wavelengths.", "Sunlight (AM1.5G) offers 13.4 mA/cm² above the band gap of 2.05 eV, of which a film 500 nm thick on a mirror, with no reflection at its front, absorbs 9.8. With only the radiative loss of a perfect absorber with that gap, a film's efficiency would be 15.8%.", "Spin–orbit coupling, which is left out, narrows the least direct gap by 0.27 eV, and may move the onsets by as much. The absorption at 589 nm could then be much stronger.", "The remaining notes are on the crystal's structure and ground state.", "The ground state's band edges weren't searched for again with spin–orbit coupling, so its gap with that may be too wide."]}, "run_times": {"this_property": ["HSE06 single point with band energies (24 atoms, 10 k-points, bands at 2 k-points): 34 s on 32 vCPUs (AMD EPYC).", "r²SCAN+rVV10 single point with independent-particle optics (24 atoms, 30 k-points, 340 bands, k·p interpolation between the k-points): 78 s on 16 vCPUs (AMD EPYC).", "r²SCAN+rVV10 single point with independent-particle optics (24 atoms, 30 k-points, 1 k-point for the optics, 88 empty bands): 41 s on 16 vCPUs (AMD EPYC).", "Together these used 50 vCPU-minutes."]}}